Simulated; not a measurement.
{"material": "Hf0.5Zr0.5O2 with Be on 3.12% of the cation sites and compensating vacancies on 1.56% of the O sites, as a (111) film at 0% biaxial strain", "wanted": "its permittivity, stiffness and piezoelectric constants", "series": ["Hf0.5Zr0.5O2 with 1 X on cation sites and 1 anion vacancy, in a cell of 32 formula units, as a (111) film at 0% strain: the element X changes", "Fluorite oxides with 1 Be on cation sites and 1 anion vacancy, in a cell of 32 formula units, as a (111) film at 0% strain: the host changes", "Hf0.5Zr0.5O2 with 1 Be on cation sites and 1 anion vacancy, in a cell of 32 formula units, as a (111) film: the strain changes"], "method": "Plane-wave PAW DFT in our DFT code, at 0 K, in a neutral periodic cell of 32 formula units, Zr16Hf15BeO63, with a smooth cutoff centred at 570 eV (510 in HSE06). Structures were searched with the learned potential PET-MAD, and relaxed on the forces of r²SCAN+rVV10. The cations are in one fixed quasi-random arrangement. Vacancies and guest anions are on the lowest sites that a search of each stress-free phase found. The search for the tetragonal phase leans against forms in which Hf and Zr lose their eighth bond, so such a form can lie lower. The film is a bulk cell with no surfaces, whose plane is held at this strain from the same composition's stress-free polar phase (positive is tensile). It can stretch and shear out of that plane. The other phases are clamped to that plane, each in the lowest of the orientations that fit it best. One that wasn't found may last in an orientation that fits less well. Values in r²SCAN, PBEsol and LDA are each relaxed again in that functional, on its own lattice. Gaps are between the last filled and the first empty level on four k-points that include Γ, after a search for lower electronic states, and HSE06's are on the r²SCAN+rVV10 structures. Optical permittivities and Born charges are by perturbation theory, on k-points that our DFT code refines. The ions' harmonic response, the stiffness and the Berry phases are by finite differences on the k-point (¼, ¼, ¼).", "definitions": "Permittivities are relative and at fixed strain, stiffnesses are at fixed field, and piezoelectric constants are the proper ones. All are those of one domain, with no part from moving walls, hopping defects or a change of phase. Axes 1, 2 and 3 are x, y and z, which lie along or near each cell's a, b and c. In the polar phase a is the long axis, and c points along the polarisation as counted from the fluorite structure. The tetragonal phase has a cell like the fluorite's, and its fourfold axis is that of its largest shift, which is usually a. d33f is along the normal of the film, with the plane across it clamped. A mean is a third of the trace. Stiffnesses are the slopes of the stress in the strained state, and C13 is that of σ3. The effective polar frequency is that at which one vibration with all the Born charges' strength would give the ions' part of the permittivity. The shifts are means along axis 3, for a field or a strain along it, and linearity is tested only there. Coordinations are Hoppe's effective ones.", "known_errors": ["Mean errors of r²SCAN+rVV10 against measurements at room temperature, with marks that were set beforehand: monoclinic and polar fluorites' static permittivity, 17% on 4 values (mark 25%); bulk yttria-stabilised zirconia's static permittivity, 21% on 4 values (mark 20%) and 44% on 1 change with doping, which misses; doped tetragonal and cubic films' static permittivity, 41% on 6 values (mark 25%), which misses; yttria-stabilised zirconia's optical permittivity, 9% on 1 value (mark 10%).", "For HfO2 and its alloys alone, the sizes were off by these amounts: static permittivity −31 to +145% (8 values).", "For ZrO2 and its alloys alone, the sizes were off by these amounts: static permittivity −11 to +27% (6 values); optical permittivity +9% (1 value).", "Laboratories differ by up to about half on these permittivities. Stiffnesses, piezoelectric constants, strained films and uncompensated vacancies weren't checked against measurements.", "Against denser k-meshes, in one or two doped cells, the semilocal permittivities, stiffnesses and e33 moved by 0.2% at most, and the shears' e by under 2%, but the one k-point splits tetragonal HfO2's two equal principal values by up to 6%.", "In 16 polar cells VASP, along our DFT code's patterns of shifts, differed on average by 2.9% in the ions' part of ε33, 3.7% in e33 and 0.6% in C33.", "In 3 doped hafnias, the standard deviation between two or three quasi-random arrangements was 0 to 2% in the monoclinic phase's mean static permittivity, 1 to 5% in the polar one's, 18 to 39% in the tetragonal one's and 7 to 43% in e33.", "In 5 doped zirconias, the standard deviation between two or three quasi-random arrangements was 0 to 1% in the monoclinic phase's mean static permittivity, 1 to 10% in the polar one's, 2 to 7% in the tetragonal one's and 3 to 32% in e33."], "doubts": ["Some of these results are doubtful; see the notes after them."], "phases": {"polar orthorhombic (Pca2₁)": {"mean_static_permittivity": {"r²SCAN+rVV10": 22.6, "r²SCAN": 23.3, "PBEsol": 23.9, "LDA": 22.6}, "static_permittivity_normal_to_the_film": {"r²SCAN+rVV10": 23.1, "r²SCAN": 23.9, "PBEsol": 24.4, "LDA": 23.1}, "static_permittivity_11_22_33": {"r²SCAN+rVV10": [19.5, 24.3, 24.1], "r²SCAN": [19.9, 25.2, 24.9], "PBEsol": [20.7, 26.1, 25.0], "LDA": [19.6, 24.5, 23.6]}, "mean_optical_permittivity": {"r²SCAN+rVV10": 4.81, "r²SCAN": 4.78, "PBEsol": 5.23, "LDA": 5.23}, "e33_C_per_m2": {"r²SCAN+rVV10": -1.4, "r²SCAN": -1.23, "PBEsol": -1.33, "LDA": -1.55}, "e31_C_per_m2": {"r²SCAN+rVV10": -1.39, "r²SCAN": -1.61, "PBEsol": -1.35, "LDA": -1.05}, "e32_C_per_m2": {"r²SCAN+rVV10": -1.53, "r²SCAN": -1.51, "PBEsol": -1.48, "LDA": -1.48}, "e15_C_per_m2": {"r²SCAN+rVV10": -0.2, "r²SCAN": -0.24, "PBEsol": -0.2, "LDA": -0.14}, "e24_C_per_m2": {"r²SCAN+rVV10": 0.67, "r²SCAN": 0.67, "PBEsol": 0.71, "LDA": 0.74}, "d33f_pm_per_V": {"r²SCAN+rVV10": -1.67, "r²SCAN": -1.9, "PBEsol": -1.64, "LDA": -1.28}, "C11_C22_C33_GPa": {"r²SCAN+rVV10": [365, 385, 374], "r²SCAN": [345, 385, 376], "PBEsol": [350, 369, 358], "LDA": [383, 386, 370]}, "C23_C13_C12_GPa": {"r²SCAN+rVV10": [123, 108, 140], "r²SCAN": [123, 100, 132], "PBEsol": [120, 106, 136], "LDA": [127, 121, 153]}, "C44_C55_C66_GPa": {"r²SCAN+rVV10": [86, 81, 117], "r²SCAN": [85, 76, 112], "PBEsol": [80, 76, 110], "LDA": [85, 83, 119]}, "gap_eV": {"r²SCAN+rVV10": 4.26, "r²SCAN": 4.32, "PBEsol": 3.84, "LDA": 3.8, "HSE06": 5.44}, "lattice_constants_A": {"r²SCAN+rVV10": [5.246, 5.045, 5.076], "r²SCAN": [5.261, 5.056, 5.091], "PBEsol": [5.238, 5.04, 5.069], "LDA": [5.192, 5.002, 5.026]}, "what_explains_them_in_r²SCAN+rVV10": {"volume_per_cation_site_A3": 33.58, "density_g_per_cm3": 7.964, "by_element": {"Be": {"coordination": 3.0, "bond_A": 1.565, "bader_charge_e": 1.76, "mean_born_charge_e": 1.97, "shift_against_O_pm_per_MV_per_cm": 0.49, "shift_against_O_pm_per_percent_of_strain": -3.57}, "Hf": {"coordination": 6.7, "bond_A": 2.128, "bader_charge_e": 2.73, "mean_born_charge_e": 5.22, "shift_against_O_pm_per_MV_per_cm": 0.77, "shift_against_O_pm_per_percent_of_strain": -0.97}, "Zr": {"coordination": 6.6, "bond_A": 2.142, "bader_charge_e": 2.69, "mean_born_charge_e": 5.29, "shift_against_O_pm_per_MV_per_cm": 0.84, "shift_against_O_pm_per_percent_of_strain": -1.04}, "O": {"coordination": 3.2, "bond_A": 2.106, "bader_charge_e": -1.36, "mean_born_charge_e": -2.62}}, "mean_stress_in_the_plane_GPa": 0.3, "anions'_mean_polar_shift_A": 0.235, "vacancies'_and_guest_anions'_sites": [{"what": "anion vacancy", "bonded_sites": ["Be", "Hf", "Zr"], "nearest_dopant_A": 2.0}], "effective_polar_frequency_per_cm": 309, "ions'_part_of_the_permittivity_33": {"linear": 19.3, "between fields of ±1 MV/cm": 19.4}, "with_the_ions_clamped": {"e33_C_per_m2": 0.58, "C33_GPa": 430}, "ions'_part_of_e33_C_per_m2": {"linear": -1.98, "between strains of ±0.5%": -1.98}}}, "tetragonal (P4₂/nmc)": {"orientation": "It has its fourfold axis at about 55° to the film's normal.", "mean_static_permittivity": {"r²SCAN+rVV10": 63.9, "r²SCAN": 60.0, "PBEsol": 56.9, "LDA": 40.2}, "static_permittivity_normal_to_the_film": {"r²SCAN+rVV10": 40.9, "r²SCAN": 43.2, "PBEsol": 42.6, "LDA": 36.2}, "static_permittivity's_principal_values": {"r²SCAN+rVV10": [19.9, 47.7, 124.2], "r²SCAN": [20.3, 49.1, 110.5], "PBEsol": [21.5, 49.6, 99.8], "LDA": [20.9, 43.0, 56.6]}, "mean_optical_permittivity": {"r²SCAN+rVV10": 4.84, "r²SCAN": 4.81, "PBEsol": 5.26, "LDA": 5.29}, "gap_eV": {"r²SCAN+rVV10": 4.55, "r²SCAN": 4.56, "PBEsol": 4.03, "LDA": 4.04, "HSE06": 5.7}, "lattice_constants_A": {"r²SCAN+rVV10": [5.07, 5.092, 5.154], "r²SCAN": [5.081, 5.11, 5.175], "PBEsol": [5.061, 5.09, 5.141], "LDA": [5.027, 5.039, 5.085]}, "share_of_Hf_and_Zr_with_eight_bonds_of_those_that_vacancies_allow": {"r²SCAN+rVV10": 0.74, "r²SCAN": 0.59, "PBEsol": 0.66, "LDA": 0.81}, "what_explains_them_in_r²SCAN+rVV10": {"angles_deg": [88.6, 91.2, 91.4], "volume_per_cation_site_A3": 33.23, "density_g_per_cm3": 8.047, "by_element": {"Be": {"coordination": 3.8, "bond_A": 1.66, "bader_charge_e": 1.76, "mean_born_charge_e": 2.03, "shift_against_O_pm_per_MV_per_cm": 0.18}, "Hf": {"coordination": 6.6, "bond_A": 2.131, "bader_charge_e": 2.73, "mean_born_charge_e": 5.23, "shift_against_O_pm_per_MV_per_cm": 0.62}, "Zr": {"coordination": 6.6, "bond_A": 2.147, "bader_charge_e": 2.69, "mean_born_charge_e": 5.34, "shift_against_O_pm_per_MV_per_cm": 0.59}, "O": {"coordination": 3.2, "bond_A": 2.116, "bader_charge_e": -1.36, "mean_born_charge_e": -2.63}}, "mean_stress_in_the_plane_GPa": -0.1, "anions'_mean_tetragonal_shift_along_a_b_c_A": [0.04, 0.04, 0.27], "vacancies'_and_guest_anions'_sites": [{"what": "anion vacancy", "bonded_sites": ["Be", "Hf", "Hf", "Zr"], "nearest_dopant_A": 2.0}], "effective_polar_frequency_per_cm": 170, "ions'_part_of_the_permittivity_33": {"linear": 15.4, "between fields of ±1 MV/cm": 15.5}}}, "monoclinic (P2₁/c)": {"orientation": "It has its long axis (when stress-free) at about 55° to the film's normal, its twofold axis at about 55° to the film's normal and the normal within its acute angle.", "mean_static_permittivity": {"r²SCAN+rVV10": 27.1, "r²SCAN": 26.5, "PBEsol": 26.1, "LDA": 25.3}, "static_permittivity_normal_to_the_film": {"r²SCAN+rVV10": 24.2, "r²SCAN": 22.6, "PBEsol": 23.3, "LDA": 23.5}, "static_permittivity's_principal_values": {"r²SCAN+rVV10": [17.9, 24.2, 39.2], "r²SCAN": [16.8, 24.3, 38.6], "PBEsol": [17.6, 24.2, 36.5], "LDA": [17.6, 24.0, 34.4]}, "mean_optical_permittivity": {"r²SCAN+rVV10": 4.66, "r²SCAN": 4.62, "PBEsol": 5.05, "LDA": 5.08}, "gap_eV": {"r²SCAN+rVV10": 4.42, "r²SCAN": 4.45, "PBEsol": 3.95, "LDA": 3.95, "HSE06": 5.58}, "lattice_constants_A": {"r²SCAN+rVV10": [5.086, 5.162, 5.369], "r²SCAN": [5.09, 5.183, 5.404], "PBEsol": [5.078, 5.164, 5.375], "LDA": [5.044, 5.117, 5.303]}, "what_explains_them_in_r²SCAN+rVV10": {"angles_deg": [85.6, 88.6, 90.4], "volume_per_cation_site_A3": 35.12, "density_g_per_cm3": 7.615, "by_element": {"Be": {"coordination": 3.0, "bond_A": 1.577, "bader_charge_e": 1.76, "mean_born_charge_e": 2.0, "shift_against_O_pm_per_MV_per_cm": 0.18}, "Hf": {"coordination": 6.1, "bond_A": 2.112, "bader_charge_e": 2.73, "mean_born_charge_e": 5.23, "shift_against_O_pm_per_MV_per_cm": 0.62}, "Zr": {"coordination": 6.2, "bond_A": 2.131, "bader_charge_e": 2.69, "mean_born_charge_e": 5.28, "shift_against_O_pm_per_MV_per_cm": 0.53}, "O": {"coordination": 3.1, "bond_A": 2.098, "bader_charge_e": -1.36, "mean_born_charge_e": -2.62}}, "mean_stress_in_the_plane_GPa": 3.6, "vacancies'_and_guest_anions'_sites": [{"what": "anion vacancy", "bonded_sites": ["Be", "Hf", "Zr"], "nearest_dopant_A": 2.0}], "effective_polar_frequency_per_cm": 272, "ions'_part_of_the_permittivity_33": {"linear": 14.1, "between fields of ±1 MV/cm": 14.1}}}}, "r²SCAN+rVV10_structure_of_the_polar_phase": {"cell_A": [[10.491, 0.014, -0.009], [0.003, 10.089, -0.009], [0.003, 0.014, 10.152]], "fractional_positions": {"Be": "0.9775 0.9700 0.9027", "Hf": "0.9827 0.9899 0.5079; 0.0149 0.7624 0.2521; 0.9818 0.4950 0.5036; 0.0169 0.2613 0.7508; 0.7339 0.7598 0.5026; 0.7317 0.2570 0.5027; 0.5166 0.7588 0.7521; 0.5158 0.7607 0.2539; 0.4895 0.4948 0.0031; 0.4836 0.4930 0.5005; 0.5184 0.2612 0.7522; 0.2617 0.9880 0.2549; 0.2305 0.7615 0.0065; 0.2334 0.7603 0.5034; 0.2518 0.2632 0.9918", "Zr": "0.0145 0.7535 0.7527; 0.9852 0.4865 0.0041; 0.0087 0.2621 0.2686; 0.7619 0.9925 0.7520; 0.7732 0.9898 0.2465; 0.7370 0.7611 0.0067; 0.7649 0.4908 0.7549; 0.7644 0.4948 0.2516; 0.7387 0.2523 0.0066; 0.4820 0.9908 0.0043; 0.4841 0.9909 0.5023; 0.5162 0.2574 0.2536; 0.2629 0.9916 0.7559; 0.2667 0.4973 0.7502; 0.2639 0.4940 0.2487; 0.2352 0.2577 0.5017", "O": "0.8694 0.8622 0.8793; 0.8819 0.8545 0.6295; 0.8691 0.8571 0.3833; 0.8696 0.8336 0.1385; 0.9350 0.5862 0.8242; 0.8174 0.5919 0.5734; 0.9331 0.5900 0.3237; 0.8140 0.5814 0.0654; 0.8704 0.3493 0.8778; 0.8840 0.3565 0.6274; 0.8639 0.3572 0.3812; 0.8882 0.3533 0.1313; 0.9373 0.0876 0.8146; 0.8152 0.0905 0.5732; 0.9344 0.0905 0.3304; 0.8252 0.0958 0.0816; 0.6133 0.8946 0.8778; 0.6330 0.8932 0.6273; 0.6157 0.8920 0.3783; 0.6294 0.8974 0.1276; 0.6860 0.6632 0.8194; 0.5664 0.6594 0.5727; 0.6822 0.6601 0.3249; 0.5687 0.6598 0.0772; 0.6176 0.3966 0.8770; 0.6339 0.3938 0.6268; 0.6149 0.3944 0.3786; 0.6357 0.3920 0.1277; 0.6828 0.1605 0.8236; 0.5661 0.1590 0.5759; 0.6822 0.1587 0.3257; 0.5638 0.1592 0.0725; 0.3622 0.8571 0.8789; 0.3831 0.8559 0.6289; 0.3655 0.8536 0.3781; 0.3838 0.8558 0.1282; 0.4355 0.5933 0.8242; 0.3181 0.5922 0.5724; 0.4322 0.5898 0.3204; 0.3163 0.5892 0.0698; 0.3727 0.3606 0.8730; 0.3858 0.3568 0.6253; 0.3635 0.3577 0.3741; 0.3886 0.3583 0.1226; 0.4287 0.0973 0.8272; 0.3152 0.0903 0.5750; 0.4303 0.0898 0.3233; 0.3024 0.0908 0.0747; 0.1079 0.8975 0.8825; 0.1325 0.8937 0.6306; 0.1160 0.8951 0.3834; 0.1402 0.8806 0.1391; 0.1837 0.6635 0.8245; 0.0687 0.6585 0.5749; 0.1834 0.6574 0.3287; 0.0716 0.6464 0.0818; 0.1219 0.3958 0.8770; 0.1340 0.3943 0.6269; 0.1134 0.3969 0.3778; 0.1332 0.3574 0.1238; 0.1792 0.1606 0.8299; 0.0664 0.1609 0.5730; 0.1783 0.1579 0.3208"}}, "notes_on_the_results": {"doubts": ["In r²SCAN+rVV10, r²SCAN and PBEsol the tetragonal cell has distorted with the cell's own period, and only 59 to 74% of the Hf and Zr that could have eight bonds keep them. That can halve its permittivity.", "In every method the monoclinic cell lies 30 to 36% of the way from the pure phase to the tetragonal phase, so its permittivity can be far from an undistorted one's."]}, "run_times": ["one phase's search with PET-MAD, and its r²SCAN+rVV10 relaxations in our DFT code, 6 runs (95 atoms): 716 to 2,629 s each on 8 vCPUs (AMD EPYC).", "one phase's r²SCAN+rVV10 relaxations in our DFT code as a clamped film, with starts and steps from PET-MAD, 3 runs (95 atoms): 134 to 725 s each on 8 vCPUs (AMD EPYC, Intel Xeon).", "r²SCAN+rVV10 relaxations and responses to fields and strains, for 3 phases, in our DFT code (95 atoms): 4,148 s on 16 vCPUs (Intel Xeon).", "the phases relaxed again in r²SCAN, in our DFT code, with steps from PET-MAD (95 atoms): 187 s on 8 vCPUs (AMD EPYC).", "r²SCAN relaxations and responses to fields and strains, for 3 phases, in our DFT code (95 atoms): 1,695 s on 16 vCPUs (AMD EPYC).", "the phases relaxed again in PBEsol, in our DFT code, with steps from PET-MAD (95 atoms): 218 s on 8 vCPUs (Intel Xeon).", "PBEsol relaxations and responses to fields and strains, for 3 phases, in our DFT code (95 atoms): 2,135 s on 16 vCPUs (Intel Xeon).", "the phases relaxed again in LDA, in our DFT code, with steps from PET-MAD (95 atoms): 575 s on 8 vCPUs (Intel Xeon).", "LDA relaxations and responses to fields and strains, for 3 phases, in our DFT code (95 atoms): 2,135 s on 16 vCPUs (Intel Xeon).", "HSE06 single points in our DFT code, with a search for lower electronic states (95 atoms): 31 s on one H100."]}